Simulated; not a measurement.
{"formula": "Ca2MgMoN4", "space_group": "Pmn2_1", "property": "Seebeck coefficient against doping and temperature", "of": {"carriers": "electrons"}, "method": {"name": "Boltzmann equation at a constant relaxation time, on r²SCAN's bands with spin–orbit coupling", "program": "The DFT code and BoltzTraP2 26.3.1", "known_error": "In our only tests with gaps over 1 eV in r²SCAN, on three oxides and TiCoSb, whose gaps reach 2.2 eV, it fell short of all 14 measured coefficients, typically by a third."}, "notes": ["BoltzTraP2 interpolated the bands from 150 k-points that symmetry leaves distinct, and misses further points near the edges by about 1 meV.", "Each mass is that of one parabolic band with as many electrons and the same conductivity or Seebeck coefficient.", "The values without an axis are for grains of all orientations side by side.", "While one sign of carrier conducts, the coefficient depends on how the relaxation time changes with energy, and not on its length. The second set of values has scattering in proportion to the density of states, which in doped crystals missed measurements by more, nearly always falling short, and sometimes had the wrong sign.", "The highest power factor is sought among the dopings of 10¹⁷ to 10²¹ per cm³ that give the coefficient the carriers' own sign, and leave the Fermi level within 0.5 eV of the gap.", "Doping only moves the Fermi level in the static crystal's bands, which is crude at 10²¹ per cm³. Phonon drag and polarons are left out, and whether the crystal can be so doped or so heated isn't calculated.", "The remaining notes are on the crystal's structure and ground state.", "The gap in r²SCAN is typically 20 to 30% too narrow, by our tests."], "values": {"net_doping_per_cm3": [1e+18, 1e+19, 1e+20, 1e+21], "seebeck_coefficient_microvolt_per_K": {"300 K": [-645, -447, -250, -79], "600 K": [-719, -520, -323, -136], "900 K": [-762, -563, -365, -173]}, "seebeck_coefficient_with_scattering_by_density_of_states_microvolt_per_K": {"300 K": [-620, -422, -228, -46], "600 K": [-682, -483, -285, -93], "900 K": [-718, -520, -322, -126]}, "seebeck_coefficient_by_axis_microvolt_per_K": {"a": {"300 K": [-635, -437, -239, -68], "600 K": [-703, -505, -307, -121], "900 K": [-743, -545, -347, -154]}, "b": {"300 K": [-662, -464, -267, -85], "600 K": [-726, -528, -330, -134], "900 K": [-761, -563, -365, -168]}, "c": {"300 K": [-654, -456, -262, -96], "600 K": [-745, -547, -350, -166], "900 K": [-796, -597, -400, -207]}}, "conductivity_over_relaxation_time_1e18_per_ohm_m_s": {"300 K": [0.013, 0.13, 1.3, 12], "600 K": [0.012, 0.12, 1.2, 11], "900 K": [0.011, 0.11, 1.1, 9.7]}, "conductivity_over_relaxation_time_by_axis_1e18_per_ohm_m_s": {"a": {"300 K": [0.022, 0.22, 2.2, 18], "600 K": [0.018, 0.18, 1.8, 16], "900 K": [0.015, 0.15, 1.5, 13]}, "b": {"300 K": [0.0092, 0.092, 0.94, 11], "600 K": [0.0096, 0.096, 0.97, 9.4], "900 K": [0.0086, 0.086, 0.86, 8.0]}, "c": {"300 K": [0.0073, 0.073, 0.73, 8.2], "600 K": [0.0079, 0.079, 0.8, 8.4], "900 K": [0.0081, 0.081, 0.81, 8.2]}}, "fermi_level_above_the_conduction_band_bottom_eV": {"300 K": [-0.13, -0.07, -0.01, 0.1], "600 K": [-0.32, -0.2, -0.07, 0.08], "900 K": [-0.52, -0.34, -0.16, 0.05]}, "conductivity_mass_in_electron_masses": {"300 K": [2.2, 2.2, 2.2, 2.3], "600 K": [2.3, 2.3, 2.4, 2.5], "900 K": [2.7, 2.7, 2.7, 2.9]}, "seebeck_mass_in_electron_masses": {"300 K": [3.2, 3.2, 3.2, 2.8], "600 K": [2.9, 2.9, 2.8, 2.7], "900 K": [2.7, 2.7, 2.6, 2.5]}, "highest_power_factor_over_relaxation_time_1e10_W_per_m_K2_s": {"300 K": 9.7, "600 K": 21, "900 K": 29}, "doping_at_that_power_factor_per_cm3": {"300 K": 3e+20, "600 K": 7e+20, "900 K": 1e+21}, "seebeck_coefficient_at_that_power_factor_microvolt_per_K": {"300 K": -159, "600 K": -162, "900 K": -176}, "gap_of_these_bands_eV": 2.84}, "structure": {"cell": {"a": 7.074, "b": 6.424, "c": 5.386}, "sites": [["Ca", "4b", 0.2469, 0.1761, 0], ["Mg", "2a", 0, 0.3477, 0.4823], ["Mo", "2a", 0, 0.6615, 0.973], ["N", "2a", 0, 0.3949, 0.1008], ["N", "2a", 0, 0.6385, 0.635], ["N", "4b", 0.2274, 0.8066, 0.0479]], "relaxed_in": "r²SCAN", "starting_structure": "a calculated one from the Alexandria database"}, "ground_state": {"method": "r²SCAN", "program": "dft", "energy_above_hull_meV_per_atom": 35, "magnetic_order": "none"}, "notes_on_the_results": {"notes": ["The bands have a gap of 2.84 eV, against a gap of 2.84 eV without spin–orbit coupling.", "Within 0.3 eV of their bottom, the conduction bands have minima at a point near k = (0, 0.5, 0.15) (one valley, in one spin–orbit branch), at a point near k = (0, 0.5, 0.15) (2 valleys, in one spin–orbit branch) and at the zone-boundary point k = (0, 0.5, 0) (one valley, 0.24 eV higher). Here k is in the reciprocal axes of the conventional cell. Valleys with a barrier of under 15 meV between them count as one. Where the coupling parts the spins, a valley that is named for a point may lie beside it."]}, "run_times": {"this_property": ["r²SCAN+SOC single point with band energies, 3 runs (16 atoms, 48 k-points): from 21 s (bands at 4 k-points) to 48 s (bands at 139 k-points) on 16 vCPUs, summing to 1.7 min.", "BoltzTraP2, band interpolation and Boltzmann transport (16 atoms, 32 bands, 150 irreducible k-points): 8 s on 4 vCPUs (AMD EPYC).", "BoltzTraP2, band interpolation and search for valleys (16 atoms, 32 bands, 150 irreducible k-points): 3 s on 4 vCPUs (AMD EPYC).", "Together these used 28 vCPU-minutes."]}}